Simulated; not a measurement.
{"formula": "La2Ru2CP2", "space_group": "C2/m", "property": "band gap", "method": {"name": "HSE06, without phonons or spin–orbit coupling", "program": "dft", "known_error": "In our tests HSE06 closed several narrow gaps, of up to 0.3 eV, and an optical one of 0.75 eV. A zero can also be false where the real crystal has a lower symmetry."}, "structure": {"cell": {"a": 11.181, "b": 4.024, "c": 6.993, "beta": 125}, "sites": [["La", "4i", 0.436, 0, 0.6831], ["Ru", "4i", 0.1923, 0, 0.0755], ["C", "2a", 0, 0, 0], ["P", "4i", 0.1906, 0, 0.7349]], "relaxed_in": "r²SCAN", "starting_structure": "a calculated one from the Alexandria database"}, "values": {"band_gap_eV": 0.0}, "ground_state": {"method": "r²SCAN", "program": "dft", "energy_above_hull_meV_per_atom": 19, "band_gap_eV": 0.0, "magnetic_order": "none"}, "run_times": {"this_property": ["HSE06 single point with band energies (7 atoms, 135 k-points, bands at 12 k-points): 21 s on 16 vCPUs (AMD EPYC)."]}}